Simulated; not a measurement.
{"formula": "Ga2TeSeS", "space_group": "Cc", "property": "effective masses", "method": {"name": "r²SCAN+rVV10 without spin–orbit coupling or phonons, as the bare bands' conductivity masses, averaged over each edge's carriers at 300 K", "program": "The DFT code and BoltzTraP2 26.3.1", "known_error": "In our tests against HSE06 with spin–orbit coupling, r²SCAN's mean masses were 8% off for the electrons of 12 semiconductors and 13% off for the holes of nine, which were mostly too light."}, "notes": ["A carrier's mass is the harmonic mean over directions.", "The distance to the next band is the least at one k-point, among the states within 0.1 eV of the edge.", "Spin–orbit coupling on its heavy atoms can change the masses markedly.", "The remaining notes are on the crystal's structure and ground state.", "The gap in r²SCAN+rVV10 is typically 20 to 30% too narrow, by our tests."], "structure": {"cell": {"a": 12.01, "b": 6.633, "c": 7.419, "beta": 119.69}, "sites": [["Ga", "4a", 0, 0.0763, 0], ["Ga", "4a", 0.1477, 0.413, 0.4764], ["Te", "4a", 0.3552, 0.3641, 0.0977], ["Se", "4a", 0.1977, 0.0878, 0.6147], ["S", "4a", 0.031, 0.4132, 0.111]], "relaxed_in": "r²SCAN+rVV10", "starting_structure": "a calculated one from the Open Quantum Materials Database"}, "values": {"electron_mass_mₑ": 0.25, "electron_masses_by_direction_mₑ": {"at 8° from the normal to the ab plane": 0.21, "along b": 0.25, "at 8° from a": 0.33}, "electron_density_of_states_mass_mₑ": 0.24, "effective_density_of_conduction_states_at_300_K_per_cm3": 2.9e+18, "conduction_bottom_at": "Γ", "distance_to_the_next_conduction_band_eV": 0.2, "hole_mass_mₑ": 0.78, "hole_masses_by_direction_mₑ": {"at 13° from the normal to the ab plane": 0.36, "at 13° from a": 1.4, "along b": 3.1}, "hole_density_of_states_mass_mₑ": 1.1, "effective_density_of_valence_states_at_300_K_per_cm3": 2.8e+19, "valence_top_at": "Γ", "distance_to_the_next_valence_band_eV": 0.14}, "ground_state": {"method": "r²SCAN+rVV10", "program": "dft", "energy_above_hull_meV_per_atom": 52, "magnetic_order": "none"}, "run_times": {"this_property": ["r²SCAN+rVV10 single point with band energies, 5 runs (10 atoms, 36 k-points): from 8 s (bands at 69 k-points) to 38 s (bands at 295 k-points) on 16 vCPUs, summing to 2.1 min.", "BoltzTraP2, band interpolation and Boltzmann transport (10 atoms, 4 bands, 585 irreducible k-points): 7 s on 4 vCPUs (AMD EPYC).", "Together these used 35 vCPU-minutes."]}}